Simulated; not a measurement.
{"formula": "Nb5As4", "space_group": "I4/m", "property": "relaxed structure and formation energy", "method": {"name": "r²SCAN", "program": "dft", "known_error": "On compounds other than oxides and halides in our tests, it missed measured formation enthalpies by 0.06 eV per atom and volumes by 1.6% on average. Its competing phases and elements may have used any of our builds. Put on one zero, their energies agreed within 0.13 meV per atom in nine of ten, but about one magnetic run in fifty ended in another state."}, "notes": ["A learned potential took the relaxation's first steps, and DFT finished it. No distortion of lower symmetry was looked for, except any that an order of spins or orbitals brings, so the crystal may be unstable against one.", "The hull is built from a list of measured and predicted phases of these elements, in the same method. Most of those were relaxed by a learned potential and then loosely by DFT, which in a few left the potential's cell as it was.", "In our tests the cohesive energies of 22 transition metals missed by 0.4 eV per atom on average, and a compound carries its elements' errors in proportion.", "The states at the Fermi level are averaged over about 0.1 eV.", "A label such as Nb1 counts that element's sites, in the structure's order.", "The formation energy is relative to bcc Nb and black As (not its usual form).", "Our list of phases has no other structure of this formula, so none was compared."], "values": {"formation_energy_eV_per_atom": -0.711, "energy_above_hull_meV_per_atom": 30, "cohesive_energy_eV_per_atom": 5.56, "band_gap_eV": 0.0, "states_at_fermi_level_per_eV_per_atom": 0.34, "unenhanced_sommerfeld_coefficient_mJ_per_K2_per_mol_of_atoms": 0.8, "density_g_per_cm3": 7.46, "volume_Å3_per_atom": 18.9, "magnetic_order": "none", "dimensions_of_bonding": 3, "is_polar": false, "nearest_neighbours_Å": {"Nb–As": 2.64}, "neighbours": {"Nb1": "4 As at 2.82 Å and 10 Nb (8 at 2.90 and 2 at 3.47 Å)", "Nb2": "5 As (1 at 2.64, 2 at 2.65 and 2 at 2.67 Å) and 8 Nb at 2.90 to 3.47 Å", "As": "6 Nb at 2.64 to 2.82 Å"}, "lowest_mixture_of_other_formulas": [{"formula": "NbAs", "space_group": "I4_1md", "share_of_atoms": 0.667, "formation_energy_eV_per_atom": -0.792, "structure_is_from": "the Materials Project"}, {"formula": "Nb2As", "space_group": "Pnnm", "share_of_atoms": 0.333, "formation_energy_eV_per_atom": -0.64, "structure_is_by_analogy": true}], "energy_above_that_mixture_meV_per_atom": 30}, "structure": {"cell": {"a": 9.902, "c": 3.47}, "sites": [["Nb", "2a", 0, 0, 0], ["Nb", "8h", 0.305, 0.3697, 0], ["As", "8h", 0.054, 0.2796, 0]], "relaxed_in": "r²SCAN", "before_relaxation": {"source": "a calculated one, made by putting other elements into a structure from the Materials Project or the Crystallography Open Database and relaxing it with the learned potential PET-OMat", "space_group": "I4/m", "cell": {"a": 9.991, "c": 3.472}, "sites": [["Nb", "2a", 0, 0, 0], ["Nb", "8h", 0.3035, 0.3714, 0], ["As", "8h", 0.0564, 0.2789, 0]]}}, "notes_on_the_results": {"notes": ["Through its 4 As, Nb1 shares edges with 8 Nb, and corners with 4 Nb (Nb–As–Nb 121°). Through its 5 As, Nb2 shares edges with 8 Nb, and corners with 9 Nb (Nb–As–Nb 121 to 139°).", "The relaxed crystal is itself among the listed phases, one built by analogy with a form of Ta₅As₄.", "No lower state came from starting with parallel spins."]}, "run_times": {"relaxation_and_ground_state": ["The learned potential PET-MAD, first guess at the structure, which DFT may not use (9 atoms): 15 s on 4 vCPUs (AMD EPYC).", "r²SCAN single point, 4 runs (9 atoms): from 7 s (180 k-points, spin-polarised, light settings) to 14 s (625 k-points) on 4 vCPUs (Intel Xeon 6975P-C), summing to 38 s.", "r²SCAN single point (9 atoms, 180 k-points, spin-polarised, light settings): 6 s on 16 vCPUs (AMD EPYC).", "r²SCAN relaxation (9 atoms, 324 k-points, 6 steps): 23 s on 4 vCPUs (Intel Xeon Platinum 8488C).", "r²SCAN single point with band energies (9 atoms, 324 k-points, bands at 180 k-points): 40 s on 4 vCPUs (Intel Xeon Platinum 8375C).", "Together these used 9.3 vCPU-minutes."]}}